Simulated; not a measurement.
{"formula": "W2Co5Rh", "space_group": "Amm2", "property": "electric field gradients and quadrupole couplings", "method": {"name": "r²SCAN", "program": "dft", "known_error": "In our tests on 74 crystals, none a known magnet or with a U, 83 quadrupole couplings lay typically 10% from the measured ones, but small ones can be far off, and in four salts with nearly degenerate d orbitals Fe's Mössbauer splittings were mostly 1.6 to 3 times too large."}, "notes": ["The gradients are for atoms at rest. Vzz is the tensor's principal value of largest size. A coupling is the size of eQVzz/h, for the isotope's tabulated quadrupole moment Q (Stone, IAEA, INDC(NDS)-0833, 2021). A site's number counts its element's sites in the structure's order.", "Spin–orbit coupling is left out, which can move the gradients at and beside W. In our tests it moved some heavy elements' by next to nothing, and Bi's in Bi₂Se₃ by over half.", "We haven't compared a gradient at W1 and W2 with measurement, so the known error doesn't cover it.", "The gradients are those of the magnetic state, whose order, uneven filling of the orbitals or slight distortion can give a site a gradient or an asymmetry that the structure's symmetry forbids. Where it makes a site's atoms differ, the largest is given. An NQR line leaves out the hyperfine field of that order, which would split it.", "The remaining notes are on the crystal's structure and ground state.", "r²SCAN puts the magnetic metals Cr, Fe and Co too low in energy beside many of their compounds, so one that has been made can seem unstable, most of all where that element is among its competing phases.", "r²SCAN can give a metal moments that are too large, or that the real one lacks, and can choose the wrong order."], "caution": "Some of these results are doubtful; see the notes after them.", "structure": {"cell": {"a": 4.174, "b": 5.22, "c": 8.832}, "sites": [["W", "2a", 0, 0, 0], ["W", "2b", 0.5, 0, 0.3287], ["Co", "2a", 0, 0, 0.4997], ["Co", "4d", 0, 0.2471, 0.2414], ["Co", "4e", 0.5, 0.2464, 0.5796], ["Rh", "2b", 0.5, 0, 0.8228]], "relaxed_in": "r²SCAN", "starting_structure": "a calculated one from the Open Quantum Materials Database"}, "values": {"sites": {"W1": {"Vzz_1e21_V_per_m2": -9.14, "asymmetry": 0.13}, "W2": {"Vzz_1e21_V_per_m2": 7.0, "asymmetry": 0.7}, "Co1": {"Vzz_1e21_V_per_m2": 0.49, "asymmetry": 0.89, "Vzz_axis": "along c", "isotope": "59Co", "quadrupole_coupling_size_MHz": 4.96, "highest_NQR_line_MHz": 0.972}, "Co2": {"Vzz_1e21_V_per_m2": 3.18, "asymmetry": 0.55, "Vzz_axis": "towards a neighbouring W", "isotope": "59Co", "quadrupole_coupling_size_MHz": 32.3, "highest_NQR_line_MHz": 6.71}, "Co3": {"Vzz_1e21_V_per_m2": -2.78, "asymmetry": 0.88, "Vzz_axis": "along a", "isotope": "59Co", "quadrupole_coupling_size_MHz": 28.2, "highest_NQR_line_MHz": 5.54}, "Rh": {"Vzz_1e21_V_per_m2": 2.61, "asymmetry": 0.69}}}, "ground_state": {"method": "r²SCAN", "program": "dft", "energy_above_hull_meV_per_atom": 96, "magnetic_order": "antiferromagnetic"}, "notes_on_the_results": {"notes": ["At Co1, a coarser mesh of k-points changes the gradient by 9%.", "By Löwdin's projections, Co1's d orbitals hold 7.82 electrons, and dxy + dx²−y² − (dxz + dyz)/2 − dz² is −0.02, with z along the axis of Vzz; Co2's d orbitals hold 7.81 electrons, and dxy + dx²−y² − (dxz + dyz)/2 − dz² is +0.08, with z along the axis of Vzz; Co3's d orbitals hold 7.80 electrons, and dxy + dx²−y² − (dxz + dyz)/2 − dz² is −0.06, with z along the axis of Vzz. These counts move charge from anions to cations, so they compare only between sites with like neighbours, and to about 0.03 electron. A positive imbalance makes Vzz more positive, but uneven p orbitals, which aren't counted, often outweigh it.", "At W1, W2 and Rh, a coarser mesh of k-points may change the gradient by up to a quarter, or by 0.04 × 10²¹ V/m² where it is small.", "Where the asymmetry is near 1, Vzz's sign and axis say little."]}, "run_times": {"this_property": ["r²SCAN single point with electric field gradients, 2 runs (16 atoms, spin-polarised): 81 s (448 k-points) and 2.5 min (990 k-points) on 16 vCPUs (AMD EPYC).", "r²SCAN single point (16 atoms, 480 k-points, spin-polarised): 2.0 min on 16 vCPUs (AMD EPYC).", "Together these used 94 vCPU-minutes."]}}